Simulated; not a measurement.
{"formula": "TiCrP", "space_group": "Pnma", "property": "electric field gradients and quadrupole couplings", "method": {"name": "r²SCAN", "program": "dft", "known_error": "In our tests on 74 crystals, none a known magnet or with a U, 83 quadrupole couplings lay typically 10% from the measured ones, but small ones can be far off, and in four salts with nearly degenerate d orbitals Fe's Mössbauer splittings were mostly 1.6 to 3 times too large."}, "notes": ["The gradients are for atoms at rest. Vzz is the tensor's principal value of largest size. A coupling is the size of eQVzz/h, for the isotope's tabulated quadrupole moment Q (Stone, IAEA, INDC(NDS)-0833, 2021).", "The gradients are those of the magnetic state, whose order, uneven filling of the orbitals or slight distortion can give a site a gradient or an asymmetry that the structure's symmetry forbids. Where it makes a site's atoms differ, the largest is given. An NQR line leaves out the hyperfine field of that order, which would split it.", "The remaining notes are on the crystal's structure and ground state.", "r²SCAN can give a metal moments that are too large, or that the real one lacks, and can choose the wrong order."], "caution": "Some of these results are doubtful; see the notes after them.", "structure": {"cell": {"a": 6.114, "b": 3.569, "c": 7.34}, "sites": [["Ti", "4c", 0.034, 0.25, 0.1725], ["Cr", "4c", 0.1369, 0.25, 0.5547], ["P", "4c", 0.2575, 0.25, 0.862]], "relaxed_in": "r²SCAN", "starting_structure": "a calculated one from the Open Quantum Materials Database"}, "values": {"sites": {"Ti": {"Vzz_1e21_V_per_m2": -1.72, "asymmetry": 0.36, "Vzz_axis": "towards a neighbouring P", "isotope": "49Ti", "quadrupole_coupling_size_MHz": 10.3, "highest_NQR_line_MHz": 2.18}, "Cr": {"Vzz_1e21_V_per_m2": 2.13, "asymmetry": 0.25, "isotope": "53Cr", "quadrupole_coupling_size_MHz": 7.74, "highest_NQR_line_MHz": 3.91}, "P": {"Vzz_1e21_V_per_m2": 0.98, "asymmetry": 0.84}}}, "ground_state": {"method": "r²SCAN", "program": "dft", "energy_above_hull_meV_per_atom": 0, "magnetic_order": "antiferromagnetic"}, "notes_on_the_results": {"notes": ["At Cr and P, a coarser mesh of k-points may change the gradient by up to a quarter, or by 0.04 × 10²¹ V/m² where it is small.", "Where the asymmetry is near 1, Vzz's sign and axis say little."]}, "run_times": {"this_property": ["r²SCAN single point with electric field gradients, 2 runs (12 atoms, spin-polarised): 73 s (1,232 k-points) and 1.8 min (540 k-points) on 16 vCPUs."]}}